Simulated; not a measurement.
{"formula": "TlGaSe2", "space_group": "C2/c", "property": "relaxed structure and ground state", "method": {"name": "vdW-DF-cx", "program": "VASP 6.6.1", "in_general": "The crystal is relaxed with density functional theory in VASP, a plane-wave PAW code, using vdW-DF-cx, a nonlocal van der Waals functional, with spin. DFT starts from a learned potential's guess (PET-MAD or PET-OMat) where that lies near the starting structure, and from the starting structure too where the guess goes far. A few collinear magnetic orders are tried wherever a moment survives, and the relaxation keeps the starting symmetry unless such an order lowers it. All this is at 0 K, for perfectly ordered crystals, without zero-point energy, spin–orbit coupling or a Hubbard U. VASP gives the energies, forces and stresses, and our own optimiser moves the atoms and the cell, with the stress corrected for the finite cutoff.", "caveats": ["Spin–orbit coupling, which is left out, may narrow this gap. In our tests on 202 insulators with thallium, pooled over methods from PBE and r²SCAN to hybrids and G₀W₀, it took 0.15 eV off the gap in the median, and up to 1.0."]}, "values": {"volume_Å3_per_atom": 27.34, "density_g_per_cm3": 6.56, "formation_energy_eV_per_atom": -0.534, "band_gap_eV": 1.09, "least_direct_gap_eV": 1.16, "magnetic_order": "none"}, "structure": {"cell": {"a": 10.754, "b": 10.751, "c": 15.587, "beta": 103.82}, "sites": [["Tl", "8f", 0.0654, 0.2252, 0.3937], ["Tl", "8f", 0.2061, 0.4644, 0.12], ["Ga", "8f", 0.0946, 0.1661, 0.6621], ["Ga", "8f", 0.1539, 0.4131, 0.8438], ["Se", "4e", 0, 0.4505, 0.25], ["Se", "4e", 0, 0.9763, 0.25], ["Se", "8f", 0.063, 0.287, 0.9408], ["Se", "8f", 0.1921, 0.0487, 0.5621], ["Se", "8f", 0.2347, 0.213, 0.2429]], "relaxed_in": "vdW-DF-cx", "starting_structure": "a measured one from the Crystallography Open Database", "before_relaxation": {"space_group": "C2/c", "cell": {"a": 10.779, "b": 10.776, "c": 15.663, "beta": 99.99}, "sites": [["Tl", "8f", 0.0353, 0.1891, 0.386], ["Tl", "8f", 0.2156, 0.4377, 0.1136], ["Ga", "8f", 0.1, 0.191, 0.662], ["Ga", "8f", 0.145, 0.438, 0.839], ["Se", "4e", 0, 0.426, 0.25], ["Se", "4e", 0, 0.946, 0.25], ["Se", "8f", 0.048, 0.312, 0.938], ["Se", "8f", 0.207, 0.062, 0.571], ["Se", "8f", 0.238, 0.19, 0.248]]}}, "measured": ["Measured at an unlisted temperature: a = 10.779 Å, b = 10.776 Å, c = 15.663 Å and β = 99.99° (Johnsen et al., Chemistry of Materials, 2011; COD 4000782). The relaxed volume is 2.3% smaller. In the measured cell, the relaxed fractional coordinates put the farthest atom 0.51 Å from its measured place."], "notes_on_the_results": {"notes": ["Relaxed TlGaSe₂: space group C2/c, 32 atoms in the primitive cell, 27.34 Å³ per atom, 6.56 g/cm³", "Neighbours: Tl1 has 7 Se at 3.26 to 3.51 Å and 2 Tl at 3.77 and 3.86 Å [1 more Se at 4.21 Å]. Tl2 has 8 Se (6 at 3.29 to 3.43 and 2 at 3.89 to 3.94 Å), 2 Tl at 3.77 and 3.86 Å and 2 Ga at 3.82 and 3.89 Å. Ga1 and Ga2 have 4 Se at 2.41 to 2.44 Å [GaSe₄ tetrahedron, angles 101 to 115°]. Se1, Se2 and Se5 have 2 Ga at 2.42 to 2.44 Å (102 to 106° apart) and 4 Tl at 3.26 to 3.45 Å. Se3 has 2 Ga at 2.41 and 2.42 Å (102° apart) and 4 Tl (2 at 3.27 to 3.43 and 2 at 3.89 to 3.94 Å). Se4 has 2 Ga at 2.42 and 2.43 Å (105° apart) and 3 Tl (1 at 3.26, 1 at 3.40 and 1 at 3.51 Å). The shortest Ga–Ga distance is 3.75 Å.", "DFT ends in this structure from the starting structure.", "Formation energy: −0.534 eV per atom, from hcp Tl (space group P6_3/mmc), α-Ga (space group Cmce) and trigonal Se (space group P3_121).", "Magnetism: no moments survive from a start with parallel spins.", "Band gap (vdW-DF-cx): 1.09 eV, indirect, from Γ to a point near k = (0, 0.23, 0). At their nearest, the two edges' k-points lie 0.13 Å⁻¹ apart. The least direct gap is 1.16 eV, at Γ. Spin–orbit coupling, which is left out, may narrow this gap. In our tests on 202 insulators with thallium, pooled over methods from PBE and r²SCAN to hybrids and G₀W₀, it took 0.15 eV off the gap in the median, and up to 1.0. Here k is in the reciprocal axes of the conventional cell."]}, "run_times": {"this_calculation": ["The learned potential PET-MAD, first guess at the structure, which DFT may not use (32 atoms): 17 s on 4 vCPUs (Intel Xeon).", "VASP, vdW-DF-cx single point, 2 runs (32 atoms, 9 k-points, spin-polarised, light settings): 2.8 to 2.9 min each on 32 vCPUs.", "The learned potential PET-OMat, finite-difference Hessian to precondition DFT's relaxation, 5 runs (32 atoms): 10 to 13 s each on 4 vCPUs, summing to 59 s.", "VASP, vdW-DF-cx relaxation, 5 runs (32 atoms): from 9.2 min (9 k-points, 4 steps) to 29 min (4 k-points, 18 steps) on 32 vCPUs, summing to 92 min.", "VASP, vdW-DF-cx single point with band energies (32 atoms, 16 k-points, bands at 91 k-points): 25 min on 32 vCPUs (Intel Xeon).", "Together these used 66 vCPU-hours."]}}